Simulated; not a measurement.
{"formula": "TlZnCrCl6", "space_group": "P312", "property": "effective masses", "method": {"name": "r²SCAN+U+rVV10 without spin–orbit coupling or phonons, as the bare bands' conductivity masses, averaged over each edge's carriers at 300 K", "program": "The DFT code and BoltzTraP2 26.3.1"}, "notes": ["A carrier's mass is the harmonic mean over directions.", "The distance to the next band is the least at one k-point, among the states within 0.1 eV of the edge.", "The masses are averaged over magnetic domains.", "Spin–orbit coupling on its heavy atoms can change the masses markedly.", "The moments are held in their order, which a real crystal may have lost at 300 K. Another order, even of nearly the same energy, can halve or double a heavy mass.", "These masses can depend strongly on the U, and with the same U two codes differed by a quarter in one of our tests. Real carriers in such a crystal may hop as small polarons, which are left out.", "The remaining notes are on the crystal's structure and ground state.", "In our tests on five chlorides and bromides, the gap in r²SCAN with a U was up to 1.5 eV too narrow.", "r²SCAN+U+rVV10 can choose the wrong magnetic order, or give one to a crystal that really has none."], "caution": "Some of these results are doubtful; see the notes after them.", "structure": {"cell": {"a": 6.219, "c": 7.047}, "sites": [["Tl", "1a", 0, 0, 0], ["Zn", "1d", "1/3", "2/3", 0.5], ["Cr", "1f", "2/3", "1/3", 0.5], ["Cl", "6l", 0.3719, 0.0109, 0.3067]], "relaxed_in": "r²SCAN+U+rVV10 (U = 1 eV on Cr)", "starting_structure": "a calculated one from the Alexandria database"}, "values": {"electron_mass_mₑ": 6.9, "electron_masses_by_direction_mₑ": {"in the ab plane": 7.6, "along c": 5.8}, "electron_density_of_states_mass_mₑ": 7.5, "effective_density_of_conduction_states_at_300_K_per_cm3": 5.2e+20, "distance_to_the_next_conduction_band_of_its_spin_eV": 0.01, "hole_mass_mₑ": 1.4, "hole_masses_by_direction_mₑ": {"in the ab plane": 2.0, "along c": 0.83}, "hole_density_of_states_mass_mₑ": 2.2, "effective_density_of_valence_states_at_300_K_per_cm3": 8e+19, "distance_to_the_next_valence_band_of_its_spin_eV": 0.0}, "ground_state": {"method": "r²SCAN+U+rVV10", "program": "dft", "energy_above_hull_meV_per_atom": 42, "magnetic_order": "antiferromagnetic"}, "notes_on_the_results": {"notes": ["The magnetic cell is twice as large as the crystal's primitive cell. That folds the bands, so the next band can be the same one, brought from another wavevector."], "on_the_method": {"known_error": "We have no test on magnets or on bands as narrow as its electrons', whose masses depend strongly on the functional and the U, and whose real carriers often hop as small polarons."}}, "run_times": {"this_property": ["r²SCAN+U+rVV10 single point with band energies, 6 runs (18 atoms, 96 k-points, spin-polarised): from 18 s (bands at 2 k-points) to 4.2 min (bands at 320 k-points) on 16 vCPUs (Intel Xeon), summing to 12 min.", "BoltzTraP2, band interpolation and Boltzmann transport (18 atoms, 10 bands, 541 irreducible k-points): 5 s on 4 vCPUs (Intel Xeon).", "Together these used 3.1 vCPU-hours."]}}